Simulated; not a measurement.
{"series": "A metal's adatom takes a ligand from the terrace and desorbs (the metal and its face: Ta on Ta(110); the atoms of that element that it already has: 1; its other ligands, which are O atoms: 0; the atoms of that element on the cell's terrace: 1)", "what_changes": "the element that it takes", "about": "These values are gathered from the members' own records, and the series may have further members that aren't given here. A pair of members is compared in the methods that have both. The methods disagree on it if two put it in opposite orders, each by more than any stated margin, and it's otherwise too close to tell if one is within that margin. Signs are counted likewise. A percentage is null where the mean size is within the margin. Agreement between methods doesn't show that they're right.", "quantities": [{"quantity": "the barrier to the ligand's uptake, from the lowest earlier minimum, in eV"}, {"quantity": "the reaction energy of the ligand's uptake, to the lowest adsorbed product found, in eV", "methods_and_checks": ["Plane-wave PAW DFT on slabs in the DFT code, with no zero-point terms. A learned potential proposed the structures, r²SCAN+rVV10 converged them, and any other method is a single point on those. This sort of step hasn't been checked against measurements. In a related check of 14 measured bonds of H, O, Cl and I atoms to metals, r²SCAN+rVV10 overbound by a mean 12% (28% in the four with a halogen), where RPBE erred by 5%. RPBE has no dispersion term, so can put a state that dispersion binds, as it does a large adsorbed molecule, far too high. The methods' agreement is therefore also counted without it."]}, {"quantity": "the desorption energy of the lowest adsorbed product found, in eV", "methods_and_checks": ["Plane-wave PAW DFT on slabs in the DFT code, with no zero-point terms. A learned potential proposed the structures, r²SCAN+rVV10 converged them, and any other method is a single point on those. This sort of step hasn't been checked against measurements. In a related check of 14 measured bonds of H, O, Cl and I atoms to metals, r²SCAN+rVV10 overbound by a mean 12% (28% in the four with a halogen), where RPBE erred by 5%. RPBE has no dispersion term, so can put a state that dispersion binds, as it does a large adsorbed molecule, far too high. The methods' agreement is therefore also counted without it."]}, {"quantity": "the reaction energy, to the product in the gas, in eV", "methods_and_checks": ["Plane-wave PAW DFT on slabs in the DFT code, with no zero-point terms. A learned potential proposed the structures, r²SCAN+rVV10 converged them, and any other method is a single point on those. This sort of step hasn't been checked against measurements. In a related check of 14 measured bonds of H, O, Cl and I atoms to metals, r²SCAN+rVV10 overbound by a mean 12% (28% in the four with a halogen), where RPBE erred by 5%. RPBE has no dispersion term, so can put a state that dispersion binds, as it does a large adsorbed molecule, far too high. The methods' agreement is therefore also counted without it."], "agreement": {"margin": 0.03, "all methods but RPBE": {"on_each_pair's_order": {"agree": 3, "disagree": 0}}, "all methods": {"on_each_pair's_order": {"agree": 3, "disagree": 0}}, "rev-vdW-DF2 against r²SCAN+rVV10": {"on_each_pair's_order": {"agree": 3, "disagree": 0}, "mean_difference": -0.28, "mean_absolute_difference_as_percent_of_the_mean_size": 4.8}, "RPBE against r²SCAN+rVV10": {"on_each_pair's_order": {"agree": 3, "disagree": 0}, "mean_difference": -1.6, "mean_absolute_difference_as_percent_of_the_mean_size": 27.3}}}]}